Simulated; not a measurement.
{"formula": "CaIn2CrF6", "space_group": "Pmmn", "property": "magnetic ordering temperature, exchange couplings and magnons", "method": {"name": "r²SCAN+U (U = 1 eV on Cr) fit to collinear orders' energies, with a classical Monte Carlo", "program": "The DFT code and UppASD 6.0.2", "known_error": "On oxides and fluorides with a U it was mostly too low, and came within a quarter of the measured ordering temperature for 7 of 9 in our first test but only 1 of 11 in a second, where it gave 0.1 to 2 times the measured one, and it was far too high for a ferromagnetic iodide."}, "notes": ["These values belong to the calculated collinear order, which may well not be the real one, and another order would have others.", "The couplings are from the energies of collinear orders, with the relaxed crystal held. 17 runs were made, in cells of up to 40 atoms. The k-meshes have 16 to 36 points.", "The model leaves out anisotropy, which can hold a collinear order against a small gain.", "The Curie–Weiss temperature is much rougher than an ordering temperature, and can have the wrong sign where couplings compete.", "A coupling's neighbours are the number of such pairs that an atom of its first site has, on average.", "With the same couplings, quantum spins S would have mean-field and Curie–Weiss temperatures (S + 1)/S times as large as these classical ones.", "With a U the couplings and magnons may still be too strong. Classical spins order too low, which can hide that in the temperature.", "The remaining notes are on the crystal's structure and ground state.", "In our tests on five chlorides and bromides, the gap in r²SCAN with a U was up to 1.5 eV too narrow. We have tested no fluoride, whose gap may be several eV too narrow.", "r²SCAN+U can choose the wrong magnetic order, or give one to a crystal that really has none."], "caution": "Some of these results are doubtful; see the notes after them.", "structure": {"origin_choice": 2, "cell": {"a": 5.843, "b": 9.351, "c": 6.121}, "sites": [["Ca", "2a", 0.25, 0.25, 0.2471], ["In", "4e", 0.25, 0.0211, 0.7175], ["Cr", "2b", 0.25, 0.75, 0.2397], ["F", "4e", 0.25, 0.0153, 0.3362], ["F", "4f", 0.5007, 0.25, 0.5365], ["F", "4f", 0.5104, 0.25, 0.9848]], "relaxed_in": "r²SCAN+U (U = 1 eV on Cr)", "starting_structure": "a calculated one from the Alexandria database"}, "values": {"neel_temperature_K": null, "mean_field_temperature_K": null, "curie_weiss_temperature_K": -3.1, "model_keeps_the_order": false, "magnon_bandwidth_meV": null, "mean_spins_with_what_they_induce_μB": {"Cr": 4.0}, "chief_couplings": [{"pair": "Cr–Cr", "distance_Å": 5.84, "neighbours": 2, "spins": "opposed", "J_meV": -0.1}, {"pair": "Cr–Cr", "distance_Å": 6.12, "neighbours": 2, "spins": "opposed", "J_meV": -0.11}, {"pair": "Cr–Cr", "distance_Å": 6.25, "neighbours": 4, "spins": "half opposed", "J_meV": -0.01}, {"pair": "Cr–Cr", "distance_Å": 6.37, "neighbours": 4, "spins": "half opposed", "J_meV": -0.06}, {"pair": "Cr–Cr", "distance_Å": 8.46, "neighbours": 4, "spins": "parallel", "J_meV": -0.02}, {"pair": "Cr–Cr", "distance_Å": 9.35, "neighbours": 2, "spins": "parallel", "J_meV": -0.01}]}, "ground_state": {"method": "r²SCAN+U", "program": "dft", "energy_above_hull_meV_per_atom": 123, "magnetic_order": "antiferromagnetic"}, "notes_on_the_results": {"notes": ["They are fitted to E = −Σ J e·e over pairs of unit vectors, so a positive J favours parallel spins. There are 6 couplings, out to 9.4 Å, which take in those of longer bonds. The fit misses the energies by 0.01 meV per spin, where those energies span 0.59 meV per spin.", "All of one atom's couplings add up to: Cr +0.33 meV. In such a sum each counts as positive where it favours this order. In the model, parallel spins lie 0.57 meV per spin above this order, with the structure held.", "Cooled in UppASD, the model ends in a spiral or canted state, 0.02 meV per spin below this order. That gain is 11.2% of the cooled state's energy. In that state the Cr–Cr pairs at 6.37 Å that are parallel in this order have a mean cosine of −0.38, and the Cr–Cr pairs at 6.37 Å that are opposed in this order have a mean cosine of −0.38.", "In a classical Monte Carlo (UppASD) the cooled state orders at 0.61 K, against 1.4 K in mean field. Since that state isn't the collinear order that was calculated, neither of its temperatures is given as a value."]}, "run_times": {"this_property": ["r²SCAN+U single point, 15 runs (40 atoms, 16 k-points, spin-polarised): 15 to 21 s each on 16 vCPUs (AMD EPYC), summing to 4.3 min.", "r²SCAN+U single point, 2 runs (20 atoms, 36 k-points, spin-polarised): 22 to 34 s each on 4 vCPUs (AMD EPYC).", "UppASD, classical Heisenberg Monte Carlo temperature scan with the model's ground state (4 spins and 36 couplings per cell, supercells of some thousands of spins): 32 s on 16 vCPUs (AMD EPYC).", "Together these used 82 vCPU-minutes."]}}